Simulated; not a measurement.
{"reaction": "[TiOCl₂(H₂O)₃] + H⁺ + e⁻ ⇌ [TiCl₂(OH)(H₂O)₃]", "what": "Reduction of Ti(IV) with 2 × chloride, at a net charge of 0, to Ti(III), with a proton for each electron", "ligand": {"name": "chloride", "as_a_neutral_molecule": "HCl", "SMILES_without_its_movable_protons,_and_with_its_donors_numbered": "[Cl-:1]"}, "about": "An equilibrium in water at 25 °C and infinite dilution, of the sort that decides what wet etches, cleans and polishes dissolve and keep in solution. A complex here has one central atom, and is given in its lowest form found, with whatever number of bound waters that has. Ions and ligands are crossed to fill series, so many of these species would really precipitate, polymerise or react further, or form too slowly to be seen, and none of that is considered.", "series": ["Reduction of M(IV) with 2 × chloride, at a net charge of 0, to M(III), with a proton for each electron", "Reduction of Ti(IV) with 2 × L, at a net charge of 0, to Ti(III), with a proton for each electron", "Reduction of Ti(IV) with n × chloride, at a net charge of 0, to Ti(III), with a proton for each electron", "Reduction of Ti(IV) with 2 × chloride, at a net charge of q, to Ti(III), with a proton for each electron"], "method": {"solvent": "There are two models of the water, both inside a continuum. The fuller one gives each solute 12 explicit outer waters, beyond any that are bound to its centre. The other has no outer waters. The continuum has no hydrogen bonds, and hydrates small or highly charged ions too weakly, so without outer waters a reaction that neutralises charge is often too favourable by many powers of ten.", "structures": "The learned potential OrbMol-v2, with a cheap continuum and corrections from DFT, searched the number of bound waters, the donors, the protons' places, the shape and the conformation. The lowest forms were then relaxed in B3LYP-D4 by PySCF, in C-PCM water with SMD's radii, with def2-SVP on H to F, def2-TZVP on heavier atoms (less the main groups' f functions), and diffuse functions on N, chalcogens and halogens. They were ranked by their free energy in ωB97M-V, the main method, less 8 kJ/mol for each bound water, which is our estimate of its gain from outer waters. The lowest was given outer waters, as were any close second and any likely form with one or two more bound waters, which may last only among outer ones. The lowest of those was then taken, by that method and the potential's vibrations, or by DFT's own where those were in doubt. It's used in every method. The model with no outer waters uses the form from which that cluster was begun, which needn't be its own lowest. Except under its clusters, a species is described below as it is with no outer waters.", "outer_waters": "The learned potential searched about 250 arrangements of the outer waters on that form, and B3LYP-D4 relaxed the whole of the likeliest cluster in which the solute keeps its protons and ligands. Its vibrations are from one-sided differences of DFT's forces, less the potential's estimate of their anharmonic error. A solute X has the chemical potential of X(H₂O)₁₂, less that of (H₂O)₁₂ at a twelfth of the liquid's concentration. One minimum so stands for the liquid's many arrangements. Bound waters may come off as it relaxes, which leaves more than 12 outer ones, and those further ones are subtracted at water's own chemical potential. The solute's conformation isn't searched again among the waters, so it may keep an inner hydrogen bond that they would really open. A free ligand, or an ion with only water's ligands, usually has the mean of two or three independent searches. Any CCSD(T) value with outer waters is ωB97M-V's, plus what CCSD(T) changes in the reaction without them, in which each proton is for this counted as H₃O⁺ less H₂O. There is none if a species has another form among the waters.", "free_energies": "All methods share the terms for nuclear motion: a rigid rotor with B3LYP-D4's unscaled harmonic vibrations, from differences of its forces, with Grimme's free-rotor entropy for modes under about 100 cm⁻¹. Small imaginary wavenumbers, which waters' nearly free turns often give, count as real. The terms include the spin's multiplicity and the symmetry number, which for a complex and its clusters is that of its donors on the nearest ideal polyhedron, halved if it's chiral and its ligand isn't. A linear complex has the whole molecule's, if that is larger. Other forms, conformers and orbital degeneracy aren't counted. Solutes are at 1 mol/L, and water is the pure liquid.", "stand_ins": "So it searched again, with a closed-shell element standing in for the centre, for the outer waters of [TiOCl₂(H₂O)₃], and for the outer waters of [TiCl₂(OH)(H₂O)₃]. DFT relaxed both results with the real element, and the second was taken if it was clearly lower or a new form.", "energies": "Final energies are single points by PySCF, in the def2-TZVPD basis with density fitting, in SMD's continuum of water at 25 °C, with SMD18's radii for Br and I and at least 2 Å for each metal. Elements past Kr have def2's scalar-relativistic core potentials, and there is no other relativity, no spin–orbit coupling and no counterpoise correction. The second continuum is C-PCM, with 1.2 times the van der Waals radii (1.32 Å for H, and at least 2.4 Å for metals) and no surface tensions. The values in a vacuum are on the same structures. There most ions with two or more negative charges don't bind their last electrons, which only the basis holds in. Open shells are unrestricted. Several fillings of the centre's open shell were tried where its levels lie close.", "water": "With outer waters, a water molecule's chemical potential is the step from (H₂O)₁₂ to (H₂O)₁₃, by the means of about 16 searches of each. Without them, it's that of one molecule in the continuum, at 55.34 mol/L.", "electrons": "The electron is at the standard hydrogen electrode, with H₂ gas at 1 bar calculated in the same method.", "properties": "Charges, spins and Wiberg's bond orders are of ωB97M-V's orbitals in SMD, in intrinsic atomic orbitals that are built on the free atoms' Hartree–Fock orbitals. The frontier levels are that calculation's too, where the lowest empty one is often a diffuse state, and the dipole is about the centre of mass.", "tests": "Of 464 species that were searched again with twice the starts, 13 came out over 14 kJ/mol lower with outer waters, which is 2.5 powers of ten in a constant, and 13 as much higher. The largest fall was 25 kJ/mol. Of 925 searches of outer waters on ions that had several, 1 ended over 25 kJ/mol above their middle one, or the lower of two. Such a stray is left out, but wouldn't be noticed in a complex with a ligand, which nearly always has only one. In 189 reactions with no outer waters, ωB97M-V/def2-QZVPPD was 2.9 kJ/mol from the main method on average (4.2% of their free energies' mean size). In 189 reactions with no outer waters, ωB97M-V by Psi4 was 0.9 kJ/mol from the main method on average (1.3% of their free energies' mean size).", "runs": "The runs below include those on rival forms, whose warnings needn't apply to the forms that are used."}, "doubts": ["Some of these results are doubtful; see the notes after them."], "results": [{"model": "with 12 outer waters", "equation": "[TiOCl₂(H₂O)₃] + H⁺ + e⁻ ⇌ [TiCl₂(OH)(H₂O)₃]", "known_error": "Against 76 potentials that were measured, or follow from measured constants, ωB97M-V's values with 12 outer waters were 0.20 V off on average (34% of their mean size), with a mean error of +0.12. The other methods' average misses were: PBE0-D3(BJ) 0.19, r²SCAN-D4 0.31, CCSD(T) 0.08 (on 12). Between like-charged cases that differ only in the ion or the ligand, the 104 changes were off by 35% of their measured mean size, and 96% of the 83 of 0.2 V or more had the right sign. Within one oxidation state, the 46 changes were off by 14% of their measured mean size, and 100% of the 35 of 0.2 V or more had the right sign. The check of ωB97M-V, whose marks were 0.3 V, 50% and 85%, was passed. For the 4 with this case's charges, the mean error was +0.08. For the 6 with this ligand, the mean error was +0.02, with a standard deviation of 0.19. Too few have this ion to give an error for those.", "scatter": "Independent searches of one solute's outer waters scatter by about 6 kJ/mol, which here is a standard deviation of about 0.08 in the value.", "standard potential against the hydrogen electrode, in V": {"ωB97M-V": 0.29, "PBE0-D3(BJ)": 0.13, "r²SCAN-D4": -0.34}, "agreement": "The 3 methods differ in sign, and span 0.63, or 217% of ωB97M-V's value. They share the structures and the model of the water, whose errors aren't in that spread."}, {"model": "with no outer waters", "equation": "[TiOCl₂(H₂O)₃] + H⁺ + e⁻ ⇌ [TiCl₂(OH)(H₂O)₃]", "known_error": "Against 76 potentials that were measured, or follow from measured constants, ωB97M-V's values with no outer waters were 0.47 V off on average (83% of their mean size), with a mean error of +0.43. The other methods' average misses were: PBE0-D3(BJ) 0.36, r²SCAN-D4 0.27, LC-ωPBE-D3(BJ) 0.44, CCSD(T) 0.29 (on 12). Between like-charged cases that differ only in the ion or the ligand, the 104 changes were off by 29% of their measured mean size, and 99% of the 83 of 0.2 V or more had the right sign. Within one oxidation state, the 46 changes were off by 18% of their measured mean size, and 100% of the 35 of 0.2 V or more had the right sign. The check of ωB97M-V, whose marks were 0.3 V, 50% and 85%, was missed. For the 4 with this case's charges, the mean error was +0.25. For the 6 with this ligand, the mean error was +0.51, with a standard deviation of 0.38. Too few have this ion to give an error for those.", "standard potential against the hydrogen electrode, in V": {"ωB97M-V": 0.28, "PBE0-D3(BJ)": 0.14, "r²SCAN-D4": -0.33, "LC-ωPBE-D3(BJ)": 0.32}, "agreement": "The 4 methods differ in sign, and span 0.65, or 232% of ωB97M-V's value. They share the structures and the model of the water, whose errors aren't in that spread.", "in_another_continuum": {"ωB97M-V in C-PCM": 0.4}}], "change_per_unit_of_pH_V": -0.059, "free_energy's_parts_kJ_per_mol, with H₂ as the reductant": {"ωB97M-V energy in a vacuum": -104.0, "ωB97M-V SMD solvation": 59.0, "B3LYP-D4 nuclear motion, with spin and symmetry": 17.8, "total with no outer waters": -27.1, "ωB97M-V change to the model with outer waters": -0.6, "total with 12 outer waters": -27.7}, "species": [{"species": "[TiOCl₂(H₂O)₃]", "spin": "singlet", "coordination_number": 6, "shape": "distorted octahedral", "opposite_each_other": ["Cl and H₂O", "Cl and H₂O", "H₂O and O"], "bonds_to_the_centre": [{"donor": "Cl", "B3LYP-D4_lengths_Å": [2.342, 2.349], "ωB97M-V_bond_orders": [0.72, 0.7]}, {"donor": "O", "B3LYP-D4_lengths_Å": [1.631], "ωB97M-V_bond_orders": [2.0]}, {"donor": "H₂O", "B3LYP-D4_lengths_Å": [2.137, 2.198, 2.506], "ωB97M-V_bond_orders": [0.33, 0.28, 0.13]}], "ωB97M-V_charges_e": {"Ti": 1.22, "Cl, on average": -0.53, "H₂O, on average": 0.15, "O": -0.61}, "most_positive_proton": {"on": "O", "ωB97M-V_charge_e": 0.446, "B3LYP-D4_bond_length_Å": 0.971}, "ωB97M-V_levels_eV": {"highest filled": -10.181, "lowest empty": 0.078}, "ωB97M-V_dipole_D": 17.08, "ωB97M-V_SMD_solvation_energy_kJ_per_mol": -198.2, "B3LYP-D4_zero_point_energy_kJ_per_mol": 208.1, "symmetry_number": 1, "searched": {"relaxations by the learned potential": 264, "constitutions ranked by DFT": 22, "forms that DFT began to relax": 7}, "other_forms": [{"form": "[TiCl₂(OH)₂(H₂O)₂]", "spin": "singlet", "shape": "octahedral", "donors": {"Cl": 2, "H₂O": 2, "OH": 2}, "free_energy_above_it_with_no_outer_waters_kJ_per_mol": {"ωB97M-V": -2.1, "PBE0-D3(BJ)": -6.7, "r²SCAN-D4": -11.1, "LC-ωPBE-D3(BJ)": 2.2}}, {"form": "[TiOCl₂(H₂O)₂]", "spin": "singlet", "shape": "square pyramidal", "donors": {"Cl": 2, "H₂O": 2, "O": 1}, "free_energy_above_it_with_no_outer_waters_kJ_per_mol": {"ωB97M-V": 5.2, "PBE0-D3(BJ)": 0.3, "r²SCAN-D4": 4.8, "LC-ωPBE-D3(BJ)": 1.3}}], "B3LYP-D4_harmonic_wavenumbers_cm⁻¹": "154i 97 103 118 136 146 153 175 196 212 216 231 241 269 322 335 358 385 401 435 484 610 637 981 1545 1576 1584 3729 3738 3763 3813 3813 3840", "B3LYP-D4_atoms_Å": "Ti 0.000 0.000 0.000; Cl -1.275 -0.060 -1.972; Cl -1.686 0.776 1.428; O 1.703 0.057 -1.388; O 0.358 2.451 -0.380; O 1.518 0.653 1.355; O 0.130 -1.571 0.419; H -0.445 2.984 -0.261; H 1.875 1.544 1.198; H 1.558 0.494 -2.244; H 0.669 2.662 -1.275; H 2.540 0.412 -1.043; H 2.270 0.068 1.548", "forms_compared_with_outer_waters": {"about": "Each is from its own search, and as DFT left it. Their free energies are by ωB97M-V and the learned potential's vibrations, and are unsure by about 10 kJ/mol. ", "forms": [{"form": "[TiOCl₂(H₂O)₃]", "spin": "singlet", "shape": "octahedral", "donors": {"Cl": 2, "H₂O": 3, "O": 1}, "free_energy_kJ_per_mol": 0}, {"form": "[TiCl₂(OH)₂(H₂O)₂]", "spin": "singlet", "shape": "octahedral", "donors": {"Cl": 2, "H₂O": 2, "OH": 2}, "free_energy_kJ_per_mol": 11}]}, "its_clusters_with_outer_waters": [{"hydrogen_bonds_given_to_the_outer_waters": 6, "hydrogen_bonds_taken_from_them": 5, "ωB97M-V_charge_on_them_e": 0.23, "B3LYP-D4_bonds_to_the_centre_Å": {"Cl": [2.398, 2.432], "O": [1.637], "H₂O": [2.072, 2.084, 2.543]}, "ωB97M-V_chemical_potential_less_that_with_no_outer_waters_kJ_per_mol": -17.6}], "the_first_cluster's_B3LYP-D4_atoms_Å": "Ti 0.000 0.000 0.000; Cl -1.182 -0.806 -1.925; Cl -2.020 -0.015 1.354; O 1.590 0.574 -1.197; O -0.829 2.227 -0.907; O 0.804 1.305 1.412; O 0.722 -1.365 0.543; H -0.319 2.942 -0.471; H 0.705 2.289 1.310; H 1.678 1.526 -1.464; H -0.634 2.295 -1.873; H 2.500 0.306 -0.851; H 1.713 1.108 1.768; O -3.776 1.160 -2.431; H -3.028 0.552 -2.265; H -3.811 1.711 -1.620; O -2.773 2.831 -4.373; H -3.195 2.260 -3.681; H -3.111 3.724 -4.204; O 0.322 3.896 0.931; H -0.539 4.242 1.286; H 0.970 4.612 1.000; O 3.172 0.509 2.350; H 2.794 -0.323 2.747; H 3.615 0.984 3.070; O -2.181 4.549 1.742; H -2.692 3.969 1.129; H -2.476 5.451 1.543; O 2.000 3.147 -2.030; H 1.689 3.764 -1.349; H 1.285 3.125 -2.703; O -0.211 2.447 -3.580; H -1.113 2.654 -3.941; H -0.013 1.550 -3.892; O -3.322 2.690 -0.027; H -3.416 1.943 0.588; H -2.411 2.551 -0.400; O 1.813 -1.698 3.083; H 1.471 -1.747 2.163; H 1.050 -1.315 3.575; O 3.993 0.090 -0.275; H 3.854 0.269 0.682; H 4.373 0.918 -0.654; O -0.480 -0.539 4.190; H -0.961 -0.338 3.362; H -0.287 0.330 4.574; O 4.695 2.387 -1.651; H 5.139 3.117 -1.194; H 3.794 2.721 -1.849"}, {"species": "[TiCl₂(OH)(H₂O)₃]", "spin": "doublet", "spins_tried": ["doublet"], "ωB97M-V_⟨S²⟩": 0.752, "coordination_number": 6, "shape": "octahedral", "opposite_each_other": ["Cl and Cl", "H₂O and H₂O", "H₂O and OH"], "bonds_to_the_centre": [{"donor": "Cl", "B3LYP-D4_lengths_Å": [2.432, 2.445], "ωB97M-V_bond_orders": [0.54, 0.52]}, {"donor": "OH", "B3LYP-D4_lengths_Å": [1.842], "ωB97M-V_bond_orders": [0.98]}, {"donor": "H₂O", "B3LYP-D4_lengths_Å": [2.147, 2.15, 2.255], "ωB97M-V_bond_orders": [0.32, 0.32, 0.24]}], "ωB97M-V_charges_e": {"Ti": 1.22, "Cl, on average": -0.65, "H₂O, on average": 0.16, "OH": -0.41}, "ωB97M-V_spin_on_the_centre": 0.98, "most_positive_proton": {"on": "O", "ωB97M-V_charge_e": 0.435, "B3LYP-D4_bond_length_Å": 0.972}, "ωB97M-V_levels_eV": {"highest filled": -8.154, "lowest empty": 0.504}, "ωB97M-V_dipole_D": 8.2, "ωB97M-V_SMD_solvation_energy_kJ_per_mol": -139.2, "B3LYP-D4_zero_point_energy_kJ_per_mol": 228.8, "symmetry_number": 2, "searched": {"relaxations by the learned potential": 132, "constitutions ranked by DFT": 9, "forms that DFT began to relax": 7}, "other_forms": [{"form": "[TiCl₂(OH)(H₂O)₂]", "spin": "doublet", "shape": "trigonal bipyramidal", "donors": {"Cl": 2, "OH": 1, "H₂O": 2}, "free_energy_above_it_with_no_outer_waters_kJ_per_mol": {"ωB97M-V": 14.2, "PBE0-D3(BJ)": 7.7, "r²SCAN-D4": 10.7, "LC-ωPBE-D3(BJ)": 10.3}}], "B3LYP-D4_harmonic_wavenumbers_cm⁻¹": "62 86 98 111 116 135 151 155 165 176 186 201 210 214 246 287 295 309 346 363 377 391 548 560 601 649 1560 1571 1577 3738 3742 3745 3814 3817 3822 3824", "B3LYP-D4_atoms_Å": "Ti 0.000 0.000 0.000; Cl 0.010 -2.426 0.303; Cl -0.286 2.397 0.298; O -0.907 -0.087 2.062; O 0.751 0.001 -1.682; O 1.870 0.115 1.054; O -2.042 -0.114 -0.654; H -0.758 0.670 2.651; H 1.160 -0.733 -2.163; H -2.553 -0.919 -0.465; H 2.156 -0.633 1.604; H -2.638 0.636 -0.495; H 2.096 0.922 1.547; H -0.715 -0.883 2.585", "its_clusters_with_outer_waters": [{"hydrogen_bonds_given_to_the_outer_waters": 6, "hydrogen_bonds_taken_from_them": 5, "ωB97M-V_charge_on_them_e": 0.23, "B3LYP-D4_bonds_to_the_centre_Å": {"Cl": [2.456, 2.516], "OH": [1.88], "H₂O": [2.118, 2.129, 2.17]}, "ωB97M-V_chemical_potential_less_that_with_no_outer_waters_kJ_per_mol": -18.2}], "the_first_cluster's_B3LYP-D4_atoms_Å": "Ti 0.000 0.000 0.000; Cl -0.016 -2.516 -0.016; Cl -0.127 2.442 0.227; O -1.306 -0.077 1.731; O 1.182 0.071 -1.460; O 1.545 -0.124 1.459; O -1.787 -0.001 -1.136; H -1.020 0.496 2.490; H 1.452 -0.701 -1.978; H -2.367 -0.804 -1.120; H 1.463 -0.860 2.124; H -2.369 0.802 -1.126; H 1.755 0.698 1.996; H -1.555 -0.954 2.118; O 0.843 -0.359 5.407; H 0.385 -0.592 6.229; H 0.279 0.313 4.953; O 1.484 -2.024 3.363; H 1.170 -1.541 4.168; H 0.872 -2.763 3.229; O -3.051 -2.397 -1.013; H -3.676 -2.465 -0.274; H -2.212 -2.760 -0.662; O 4.160 -0.702 0.687; H 4.199 -1.485 0.116; H 3.201 -0.564 0.865; O 3.470 0.604 4.885; H 2.613 0.264 5.220; H 3.841 -0.153 4.372; O 2.132 1.994 2.935; H 2.664 2.553 2.314; H 2.742 1.612 3.613; O 4.266 -1.617 3.377; H 3.342 -1.947 3.385; H 4.386 -1.305 2.454; O 3.469 3.382 1.007; H 4.406 3.548 1.191; H 3.467 2.736 0.254; O 3.518 1.510 -1.009; H 3.975 0.801 -0.512; H 2.643 1.096 -1.211; O -3.046 2.396 -1.003; H -3.756 2.443 -0.344; H -2.244 2.704 -0.530; O -0.392 1.456 3.777; H 0.453 1.846 3.444; H -0.936 2.199 4.077; O -1.886 -2.598 2.575; H -1.264 -2.941 1.902; H -1.479 -2.819 3.427"}], "notes_on_the_results": {"doubts": ["[TiOCl₂(H₂O)₃]: It has an imaginary wavenumber of 154i cm⁻¹, which was counted as real, so it may not be a minimum."]}, "run_times": ["a search by a learned potential (OrbMol-v2, with a cheap continuum), with single points by B3LYP-D4 in C-PCM water in PySCF, 2 runs (3 to 16 atoms): 18 to 237 s each on 8 vCPUs (AMD EPYC).", "relaxation of the likeliest forms by B3LYP-D4 in C-PCM water, in PySCF, 5 runs (11 to 17 atoms): 59 to 589 s each on 8 vCPUs (AMD EPYC, Intel Xeon).", "a search by a learned potential (OrbMol-v2, with a cheap continuum), with single points and forces by B3LYP-D4 in C-PCM water in PySCF, 2 runs (16 to 17 atoms): 266 to 296 s each on 8 vCPUs (AMD EPYC, Intel Xeon).", "relaxation of the likeliest forms by B3LYP-D4 in C-PCM water, in PySCF (3 atoms): 17 s on 4 vCPUs (AMD EPYC).", "vibrations by B3LYP-D4 in C-PCM water, in PySCF, 3 runs (2 to 10 atoms): 5 to 236 s each on 4 vCPUs (AMD EPYC).", "def2-TZVPD single points in PySCF, in four functionals in SMD water, and in ωB97M-V also in C-PCM and a vacuum, 13 runs (2 to 14 atoms): 5 to 435 s each on 4 vCPUs (AMD EPYC, Intel Xeon).", "vibrations by B3LYP-D4 in C-PCM water, in PySCF, 6 runs (11 to 14 atoms): 138 to 238 s each on 16 vCPUs (AMD EPYC, Intel Xeon).", "a search for forms with more bound waters by a learned potential (OrbMol-v2, with a cheap continuum), with single points by B3LYP-D4 in C-PCM water in PySCF (16 atoms): 47 s on 8 vCPUs (AMD EPYC).", "a search of outer waters by a learned potential (OrbMol-v2, with a cheap continuum), 3 runs (49 to 50 atoms): 497 to 837 s each on 32 vCPUs (AMD EPYC, Intel Xeon).", "relaxation with outer waters by B3LYP-D4 in C-PCM water, in PySCF, 6 runs (49 to 50 atoms): 689 to 1,268 s each on 16 vCPUs (AMD EPYC).", "a search of outer waters by a learned potential (OrbMol-v2, with a cheap continuum), with a closed-shell stand-in for the centre, 3 runs (49 to 50 atoms): 824 to 1,462 s each on 32 vCPUs (AMD EPYC, Intel Xeon).", "def2-TZVPD single points in PySCF, in three functionals in SMD water, 3 runs (49 to 50 atoms): 1,052 to 1,446 s each on 16 vCPUs (AMD EPYC).", "vibrations with outer waters by B3LYP-D4 in C-PCM water, in PySCF, 5 runs (49 to 50 atoms): 1,430 to 1,753 s each on 32 vCPUs (AMD EPYC, Intel Xeon).", "relaxation by B3LYP-D4 in C-PCM water, in PySCF (2 atoms): 17 s on 4 vCPUs (AMD EPYC)."]}